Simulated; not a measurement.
{"formula": "Ni2Se2BrCl", "space_group": "Pmm2", "property": "band gap", "method": {"name": "HSE06, without phonons or spin–orbit coupling", "program": "dft", "known_error": "In our tests HSE06 left no gap in two magnets that are measured to have one of about 1 eV or more."}, "notes": ["The calculation keeps the crystal's symmetry, so it could miss a gap that needs orbitals or charges to order, or atoms to pair.", "The remaining notes are on the crystal's structure and ground state.", "Without a U, r²SCAN+rVV10 can turn an insulating oxide or halide with moments into a metal.", "r²SCAN+rVV10 can give a metal moments that are too large, or that the real one lacks, and can choose the wrong order."], "structure": {"cell": {"a": 3.371, "b": 5.071, "c": 7.061}, "sites": [["Ni", "1a", 0, 0, 0], ["Ni", "1d", 0.5, 0.5, 0.2609], ["Se", "1b", 0, 0.5, 0.0317], ["Se", "1c", 0.5, 0, 0.2296], ["Br", "1b", 0, 0.5, 0.5002], ["Cl", "1c", 0.5, 0, 0.7835]], "relaxed_in": "r²SCAN+rVV10", "starting_structure": "a calculated one, made by putting other elements into a structure from the Materials Project or the Crystallography Open Database and relaxing it with the learned potential PET-OMat"}, "values": {"band_gap_eV": 0.0, "sizes_of_the_largest_moments_within_atomic_spheres_μB": {"Ni": 0.95}}, "ground_state": {"method": "r²SCAN+rVV10", "program": "dft", "energy_above_hull_meV_per_atom": 109, "band_gap_eV": 0.0, "magnetic_order": "antiferromagnetic"}, "run_times": {"this_property": ["HSE06 single point with band energies, 2 runs (12 atoms, 72 k-points, bands at 10 k-points, spin-polarised): 1.8 to 2.6 min each on 16 vCPUs (AMD EPYC).", "PBEsol+U single point, 6 runs (12 atoms, 12 k-points, spin-polarised): 6 to 7 s each on 4 vCPUs (AMD EPYC), summing to 37 s.", "PBEsol+U search for the lowest filling of the orbitals (12 atoms, 12 k-points, spin-polarised, light settings): 65 s on 4 vCPUs (AMD EPYC).", "Together these used 78 vCPU-minutes."]}}